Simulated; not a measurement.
{"formula": "CeDyZn2As2O2", "space_group": "P4mm", "property": "relaxed structure and formation energy", "method": {"name": "r²SCAN", "program": "our DFT code", "known_error": "On compounds of trivalent lanthanides with 4f in the core in our tests, it missed measured volumes by 1.5% and five formation enthalpies by 0.1 eV per atom on average. Its competing phases and elements may have used any of our builds. Put on one zero, their energies agreed within 0.13 meV per atom in nine of ten, but about one magnetic run in fifty ended in another state."}, "notes": ["A learned potential took the relaxation's first steps, and DFT finished it. No distortion of lower symmetry was looked for, except any that an order of spins or orbitals brings, so the crystal may be unstable against one.", "The hull is built from a list of measured and predicted phases of these elements, in the same method. Most of those were relaxed by a learned potential and then loosely by DFT, which in a few left the potential's cell as it was.", "A label such as As1 counts that element's sites, in the structure's order.", "Our list of phases has no other structure of this formula, so none was compared.", "Dy is calculated as trivalent, with its 4f electrons held in the core, so their moment and levels are left out. Its PAW file is pslibrary's, regenerated with an added f projector that was set by agreement with VASP.", "Beside the open 4f shell of trivalent Ce, Eu or Yb, the gap in r²SCAN usually opens at the 4f levels, and was 4 to 8 times too narrow in our tests on five oxides.", "r²SCAN can choose the wrong magnetic order, or give one to a crystal that really has none.", "The moment on Ce is the spin alone, without the orbital moment, which opposes the spin and is usually larger."], "caution": "Some of these results are doubtful; see the notes after them.", "values": {"formation_energy_eV_per_atom": -2.036, "energy_above_hull_meV_per_atom": 7, "band_gap_eV": 0.14, "gap_is_direct": false, "least_direct_gap_eV": 0.17, "density_g_per_cm3": 7.17, "volume_Å3_per_atom": 17.82, "magnetic_order_without_the_4f_moments_of_Dy": "ferromagnetic", "kind_of_order_is_decided_in_this_method": false, "net_moment_without_the_4f_moments_of_Dy_μB_per_formula_unit": 1.0, "dimensions_of_bonding": 3, "is_polar": true, "nearest_neighbours_Å": {"Dy–O": 2.25, "Ce–O": 2.35, "Zn–As": 2.54}, "neighbours": {"Ce": "4 O at 2.35 Å and 4 As at 3.31 Å [CeO₄As₄ square antiprism; 1 more As at 4.06 Å]", "Dy": "4 O at 2.25 Å and 4 As at 3.33 Å", "Zn": "4 As (2 at 2.54 and 2 at 2.55 Å) and 4 Zn at 2.82 Å [ZnAs₄ tetrahedron, angles 103 to 113°]", "As1": "4 Zn at 2.54 Å and 4 Dy at 3.33 Å", "As2": "4 Zn at 2.55 Å and 4 Ce at 3.31 Å", "O": "2 Dy at 2.25 Å and 2 Ce at 2.35 Å"}, "shortest_distances_of_other_pairs_Å": {"Ce–Dy": 3.63, "Ce–Zn": 3.87, "Dy–Zn": 3.9, "Ce–Ce": 3.99, "Dy–Dy": 3.99}, "lowest_mixture_of_other_formulas": [{"formula": "CeZnAsO", "space_group": "P4/nmm", "share_of_atoms": 0.5, "formation_energy_eV_per_atom": -2.029, "structure_is_by_analogy": true}, {"formula": "DyZnAsO", "space_group": "P4/nmm", "share_of_atoms": 0.5, "formation_energy_eV_per_atom": -2.058, "structure_is_by_analogy": true}], "energy_above_that_mixture_meV_per_atom": 7}, "structure": {"cell": {"a": 3.989, "c": 8.959}, "sites": [["Ce", "1a", 0, 0, 0], ["Dy", "1b", 0.5, 0.5, 0.2554], ["Zn", "2c", 0.5, 0, 0.6294], ["As", "1a", 0, 0, 0.4535], ["As", "1b", 0.5, 0.5, 0.8061], ["O", "2c", 0.5, 0, 0.139]], "relaxed_in": "r²SCAN", "before_relaxation": {"source": "a calculated one from the Open Quantum Materials Database", "space_group": "P4mm", "cell": {"a": 4.02, "c": 8.991}, "sites": [["Ce", "1a", 0, 0, 0], ["Dy", "1b", 0.5, 0.5, 0.2574], ["Zn", "2c", 0.5, 0, 0.6333], ["As", "1a", 0, 0, 0.457], ["As", "1b", 0.5, 0.5, 0.8133], ["O", "2c", 0.5, 0, 0.1443]]}}, "notes_on_the_results": {"notes": ["Through its 4 As and 4 O, Ce shares faces with 4 Ce, edges with 4 Dy and 4 Zn, and corners with 4 Ce and 8 Zn. Through its 4 As and 4 O, Dy shares faces with 4 Dy, edges with 4 Ce and 4 Zn, and corners with 4 Dy and 8 Zn. Through its 4 As, Zn shares edges with 2 Ce, 2 Dy and 4 Zn, and corners with 4 Ce, 4 Dy and 4 Zn (Zn–As–Zn 103°).", "The formation energy is relative to fcc Ce, hcp Dy (with weak ferromagnetic 5d moments in r²SCAN; another order or stacking of that metal may lie slightly lower), hcp Zn, black As (not its usual form) and O₂ molecules.", "Formation energies here have false steps from one lanthanide to the next. In our tests against measurement, and relative to La₂O₃, the sesquioxides in plain r²SCAN are bound too weakly by 0.4 eV for each Pr, 0.25 for Nd and 0.1 for Sm, and too strongly for Tb to Tm. The steps are smaller in alloys. The energy above the hull mostly cancels these steps. r²SCAN leaves the 4f electron of trivalent Ce at the Fermi level, which can make an insulator a metal. A partly filled 4f shell has several states in r²SCAN, and a calculation can end in one that is up to 0.1 eV per atom above the lowest. These calculations overstate the lanthanides' contraction. In our r²SCAN tests against measured cells, insulators' volumes were typically 2% too large with Pr or Nd and 1 to 2% too small with Dy to Tm, against 0.5% too large with Y, La or Lu.", "The magnetic order is undecided, since the lowest states are too close to rank with confidence.", "In its magnetic order, a distortion shifts atoms by up to 0.03 Å, which is averaged out in the structure that is given. Before that averaging, Ce has 4 O (1 at 2.33, 2 at 2.35 and 1 at 2.37 Å).", "The band gap is indirect, from a point near k = (0.08, 0.07, 0.3) to Γ. At their nearest, the two edges' k-points lie 0.27 Å⁻¹ apart. Both edges of the gap belong to the majority spin. The least direct gap within one spin lies at Γ. Here k is in the reciprocal axes of the conventional cell.", "The search for the ground state has two passes, and its times and messages cover both. That descent is used where it ends clearly lower. The competing phases had no such descent, so a magnetic one may have a lower state too, which would raise the crystal against it.", "The filling of the orbitals can lower the symmetry, and so split sites and k-points that would be equivalent. The space group, polarity and names of k-points here are those of the structure with any slight distortion averaged out. To within 0.01 Å, the relaxed atoms themselves have the space group Pm."]}, "run_times": {"relaxation_and_ground_state": ["The learned potential PET-OMat, first guess at the structure, which DFT may not use (8 atoms): 11 s on 4 vCPUs (AMD EPYC).", "Our DFT code, r²SCAN single point, 8 runs (spin-polarised): from 36 s (16 atoms, 128 k-points, light settings) to 3.8 min (8 atoms, 648 k-points) on 4 vCPUs (Intel Xeon), summing to 13 min.", "Our DFT code, r²SCAN single point, 18 runs (spin-polarised): from 23 s (16 atoms, 128 k-points, light settings) to 2.8 min (32 atoms, 35 k-points, light settings) on 16 vCPUs (Intel Xeon), summing to 18 min.", "Our DFT code, r²SCAN relaxation, 7 runs (spin-polarised): from 1.7 min (8 atoms, 294 k-points, 8 steps) to 6.6 min (8 atoms, 320 k-points, 7 steps) on 16 vCPUs (Intel Xeon), summing to 30 min.", "Our DFT code, r²SCAN single point (8 atoms, 256 k-points, light settings): 8 s on 4 vCPUs (Intel Xeon).", "Our DFT code, r²SCAN search for the lowest filling of the orbitals, 15 runs (spin-polarised): from 18 s (8 atoms, 96 k-points, light settings) to 5.2 min (8 atoms, 320 k-points) on 16 vCPUs (Intel Xeon), summing to 14 min.", "Our DFT code, r²SCAN relaxation, 7 runs (spin-polarised): from 43 s (8 atoms, 128 k-points, 6 steps) to 8.9 min (32 atoms, 80 k-points, 3 steps) on 16 vCPUs (Intel Xeon), summing to 22 min.", "Our DFT code, r²SCAN single point (8 atoms, 100 k-points, light settings): 6 s on 16 vCPUs (Intel Xeon).", "Our DFT code, r²SCAN relaxation, with its SCF unconverged (32 atoms, 80 k-points, spin-polarised): 8.2 min on 16 vCPUs (Intel Xeon).", "Our DFT code, r²SCAN single point with band energies, 2 runs (8 atoms, 320 k-points, spin-polarised): 2.4 min (bands at 22 k-points) and 4.9 min (bands at 253 k-points) on 16 vCPUs (Intel Xeon).", "Our DFT code, r²SCAN search for the lowest filling of the orbitals with band energies, 2 runs (8 atoms, 320 k-points, spin-polarised): 73 s (bands at 253 k-points) and 91 s (bands at 22 k-points) on 16 vCPUs (Intel Xeon).", "Together these used 28 vCPU-hours."]}}